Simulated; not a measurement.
{"formula": "LiCm2RuO6", "space_group": "P2_1/c", "property": "relaxed structure and formation energy", "method": {"name": "r²SCAN", "program": "dft", "known_error": "On compounds of Pa to Cm in our tests, with or without rVV10, it missed over 50 measured formation enthalpies by 0.07 to 0.08 eV per atom and 147 volumes by 2.2% on average."}, "notes": ["DFT took every step of the relaxation. No distortion of lower symmetry was looked for, except any that an order of spins or orbitals brings, so the crystal may be unstable against one.", "The values with spin–orbit coupling rest on a further run, with no atom moved and the spins started along c. All the others leave it out. With Pa to Cm we haven't tested the coupling's effect on the formation energy against measurement, and it can differ much between functionals and between programs.", "The hull is built from a list of measured and predicted phases of these elements, in the same method. Most of those were relaxed by a learned potential and then loosely by DFT, which in a few left the potential's cell as it was.", "In our tests the cohesive energies of 22 transition metals missed by 0.4 eV per atom on average, and a compound carries its elements' errors in proportion.", "In our tests the cohesive energies of Th to Cm missed by up to 1 eV per atom.", "The density takes Cm's mass number as 247.", "A label such as O1 counts that element's sites, in the structure's order.", "Our list of phases has no other structure of this formula, so none was compared.", "Nearly all the compounds of Cm from which the hull is built are copies of like elements' compounds, so a missing competing phase is likelier than usual.", "Curium has no stable isotope, so this crystal is radioactive.", "With spin–orbit coupling a gap in r²SCAN is usually too narrow, so it needn't be nearer the real one than the gap without.", "The magnetic orders were compared without spin–orbit coupling, which is strong on Ru, and can change which is lowest.", "r²SCAN can choose the wrong magnetic order, or give one to a crystal that really has none."], "caution": "Some of these results are doubtful; see the notes after them.", "structure": {"cell": {"a": 5.362, "b": 5.766, "c": 9.281, "beta": 124.59}, "sites": [["Li", "2a", 0, 0, 0], ["Cm", "4e", 0.2306, 0.0748, 0.7485], ["Ru", "2d", 0.5, 0, 0.5], ["O", "4e", 0.1519, 0.1827, 0.4514], ["O", "4e", 0.2678, 0.7105, 0.4446], ["O", "4e", 0.3574, 0.0324, 0.2549]], "relaxed_in": "r²SCAN", "before_relaxation": {"source": "a guess, made by putting other elements into another crystal's structure, with its cell estimated from like compounds, by learned potentials and a fit to DFT's volumes", "space_group": "P2_1/c", "cell": {"a": 5.451, "b": 5.526, "c": 9.426, "beta": 125.09}, "sites": [["Li", "2a", 0, 0, 0], ["Cm", "4e", 0.2322, 0.0707, 0.7488], ["Ru", "2d", 0.5, 0, 0.5], ["O", "4e", 0.1568, 0.186, 0.4516], ["O", "4e", 0.2651, 0.7118, 0.4468], ["O", "4e", 0.3549, 0.0311, 0.2563]]}}, "values": {"formation_energy_eV_per_atom": -2.591, "energy_above_hull_meV_per_atom": 0, "cohesive_energy_eV_per_atom": 5.84, "band_gap_eV": 1.06, "gap_is_direct": false, "least_direct_gap_eV": 1.16, "density_g_per_cm3": 9.81, "volume_Å3_per_atom": 11.81, "magnetic_order": "ferrimagnetic", "kind_of_order_is_decided_in_this_method": true, "net_moment_μB_per_formula_unit": 11.0, "formation_energy_with_spin_orbit_eV_per_atom": -2.581, "band_gap_with_spin_orbit_eV": 0.71, "dimensions_of_bonding": 3, "is_polar": false, "nearest_neighbours_Å": {"Ru–O": 1.95, "Li–O": 2.04, "Cm–O": 2.31}, "neighbours": {"Li": "6 O (2 at 2.04 and 4 at 2.15 Å) [LiO₆ octahedron, angles 87 to 93°]", "Cm": "8 O at 2.31 to 2.69 Å [1 more O at 3.20 Å]", "Ru": "6 O (2 at 1.95, 2 at 1.96 and 2 at 1.97 Å) [RuO₆ octahedron]", "O1": "1 Ru at 1.96 Å, 1 Li at 2.15 Å and 3 Cm (1 at 2.35, 1 at 2.57 and 1 at 2.62 Å)", "O2": "1 Ru at 1.97 Å, 1 Li at 2.15 Å and 3 Cm (1 at 2.38, 1 at 2.54 and 1 at 2.69 Å)", "O3": "1 Ru at 1.95 Å, 1 Li at 2.04 Å and 2 Cm at 2.31 and 2.36 Å"}, "shortest_distances_of_other_pairs_Å": {"Li–Cm": 3.1, "Cm–Ru": 3.12, "Cm–Cm": 3.81, "Li–Ru": 3.82}, "lowest_mixture_of_other_formulas": [{"formula": "Cm3RuO7", "space_group": "Pna2_1", "share_of_atoms": 0.733, "formation_energy_eV_per_atom": -2.832, "structure_is_by_analogy": true}, {"formula": "Li3RuO4", "space_group": "P2/c", "share_of_atoms": 0.267, "formation_energy_eV_per_atom": -1.808, "structure_is_from": "the Materials Project"}], "energy_above_that_mixture_meV_per_atom": -32}, "notes_on_the_results": {"notes": ["Through its 6 O, Li shares faces with 2 Cm, edges with 4 Cm, and corners with 2 Cm and 6 Ru. Through its 8 O, Cm shares faces with 1 Li and 1 Ru, edges with 2 Li, 4 Cm and 2 Ru, and corners with 1 Li, 6 Cm and 1 Ru. Through its 6 O, Ru shares faces with 2 Cm, edges with 4 Cm, and corners with 6 Li and 2 Cm.", "The formation energy is relative to bcc Li, antiferromagnetic distorted double hcp Cm, hcp Ru and O₂ molecules.", "The relaxed crystal is itself among the listed phases, one built by analogy with a form of LiNd₂RuO₆.", "The band gap runs from the top of the valence bands at the zone-boundary point k = (0.5, 0.5, −0.5) in the minority spin to the bottom of the conduction bands at the zone-boundary point k = (0.5, 0.5, −0.5) in the other. The least direct gap within one spin lies at the zone-boundary point k = (0.5, 0.5, −0.5). Here k is in the reciprocal axes of the conventional cell.", "Without a U, the gap in r²SCAN of a compound with moments on an open d shell can be several times too narrow."]}, "run_times": {"relaxation_and_ground_state": ["r²SCAN single point (20 atoms, 36 k-points, spin-polarised): 69 s on 4 vCPUs (Intel Xeon).", "r²SCAN single point, 26 runs (spin-polarised): from 11 s (40 atoms, 32 k-points, light settings) to 78 s (20 atoms, 60 k-points, light settings) on 16 vCPUs, summing to 15 min.", "r²SCAN relaxation, 3 runs (spin-polarised): from 92 s (20 atoms, 36 k-points, 8 steps) to 3.3 min (40 atoms, 24 k-points, 8 steps) on 16 vCPUs (Intel Xeon), summing to 7.6 min.", "r²SCAN single point with band energies, 3 runs (20 atoms, spin-polarised): from 10 s (24 k-points, bands at 16 k-points) to 1.8 min (168 k-points, bands at 101 k-points) on 16 vCPUs, summing to 3.5 min.", "r²SCAN+SOC single point with band energies, 2 runs (20 atoms, 24 k-points): 2.4 min (bands at 16 k-points) and 3.9 min (with a search for the band edges over many further k-points) on 16 vCPUs.", "Together these used 8.7 vCPU-hours."]}}